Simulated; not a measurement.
{"formula": "Mg3ZnSe4", "space_group": "P-43m", "property": "point defect", "of": {"defect": "Zn on Mg's site"}, "method": {"name": "HSE06 supercell at one k-point, with the atoms held where r²SCAN+rVV10 left them after a search in PBEsol, and corrected for its size", "program": "VASP 6.6.1, with our DFT code for the band gap and the permittivities, and pydefect 0.10.1 for the correction", "known_error": "This sort of defect wasn't checked systematically, but donors' levels deeper than 0.1 eV were 0.3 eV from measured ones on average, and anion vacancies' 0.5 eV."}, "notes": ["Charges from +2 to −2 were calculated, in a supercell of 48 atoms whose images lie 10.1 Å apart. There, at one mean-value k-point, away from Γ, VASP relaxed 18 defect structures with PBEsol, and then, with r²SCAN+rVV10, the best at each charge that the defect held. A relaxation stops, often at its first step in the second functional, once it is predicted to gain under 4 meV more in the first or 8 meV in the second, and that gain is counted. One that runs out of steps may have up to 50 meV left. The size correction (after Kumagai and Oba) uses a static permittivity of 7.3.", "VASP then ran HSE06 on one of the defect's structures and on the perfect cell, with the atoms held. Those are the states that were stable in r²SCAN or might become so, and the hybrid hasn't tested any other charge. The valence-band top is the perfect cell's highest level, moved by r²SCAN's step from its k-point to the true top, and the gap of 3.2 eV is HSE06's by our DFT code.", "An electron that might trap itself beside it wasn't sought. Only the nearest neighbours are listed, so longer bonds may be left out.", "The remaining notes are on the crystal's structure and ground state.", "The gap in r²SCAN+rVV10 is typically 20 to 30% too narrow, by our tests."], "caution": "Some of these results are doubtful; see the notes after them.", "structure": {"cell": {"a": 5.857}, "sites": [["Mg", "3c", 0, 0.5, 0.5], ["Zn", "1a", 0, 0, 0], ["Se", "4e", 0.2434, 0.2434, 0.2434]], "relaxed_in": "r²SCAN+rVV10", "starting_structure": "a calculated one from the Alexandria database"}, "values": {"host_band_gap_eV": 3.25, "stable_charges": [0], "transition_levels": []}, "ground_state": {"method": "r²SCAN+rVV10", "program": "our DFT code", "energy_above_hull_meV_per_atom": 31, "magnetic_order": "none"}, "notes_on_the_results": {"notes": ["The defect is neutral at every Fermi level, with no level found in the gap. No positive state was found to be stable in the gap. No negative state was found to be stable in the gap.", "Counting from the valence-band top, the study from r²SCAN+rVV10's energies, in the same gap, has no level in the gap.", "At a charge of 0, it has 4 Se at 2.46 Å, where Mg had 4 Se at 2.56 Å.", "HSE06 often makes so wide a gap too narrow, by a few tenths of an eV or, in the widest, by over 2 eV, so levels may lie further from one edge or both than is given, and one just inside the true gap may be missed."]}, "run_times": {"this_property": ["Our DFT code, r²SCAN single point, 2 runs (8 atoms): 7 s (54 k-points) and 27 s (256 k-points) on 4 vCPUs.", "Our DFT code, r²SCAN single point with band energies, 3 runs (8 atoms): from 4 s (54 k-points, bands at 2 k-points) to 9 s (54 k-points, bands at 19 k-points) on 4 vCPUs, summing to 21 s.", "Our DFT code, HSE06 single point (8 atoms, 54 k-points): 9 s on 16 vCPUs (AMD EPYC).", "Our DFT code, r²SCAN DFPT Γ-point phonons, permittivity and Born charges with their ground state (8 atoms, 5×5×5 k-mesh, further k-points of its own for the field's response): 71 s on 4 vCPUs (Intel Xeon 6975P-C).", "pydefect, finite-size charge corrections, 20 runs: 2 to 4 s each on 4 vCPUs (AMD EPYC), summing to 61 s.", "Its runs, timed or not, include those on the perfect crystal, and the semilocal search for the defect's structures."]}}